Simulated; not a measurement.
{"formula": "S", "space_group": "R-3", "property": "sound speeds, the Debye temperature, and rough estimates of the thermal conductivity", "method": {"name": "Christoffel's equation for sound, starting from the crystal as relaxed in revPBE", "program": "dft", "in_general": "The elastic constants, from strained cells in the ground state's own method, give the speeds and the Debye temperature. Cahill's model gives the conductivity of a glass, and Slack's formula a rough one for the crystal, with no scattering calculated and the anharmonicity guessed from Poisson's ratio. In our test on 51 measured crystals, with r²SCAN's elastic constants, Slack's was typically off by a factor of 2.6, either way. The ground state's own program gives the stresses. Our own scripts fit the elastic constants to them, and apply the published formulas."}, "caution": "Some of these results are doubtful; see the notes after them.", "structure": {"cell": {"a": 12.929, "c": 7.658}, "sites": [["S", "18f", 0.0348, 0.1602, 0.0581]], "relaxed_in": "revPBE", "starting_structure": "a measured one from the Crystallography Open Database"}, "values": {"longitudinal_sound_speed_of_a_polycrystal_in_km/s": null, "shear_sound_speed_of_a_polycrystal_in_km/s": null, "Debye_mean_of_the_sound_speeds_in_km/s": null, "highest_sound_speed_in_any_direction_in_km/s": null, "lowest_sound_speed_in_any_direction_in_km/s": null, "acoustic_impedance_of_a_polycrystal_in_MRayl": null, "Debye_temperature_from_the_elastic_constants_in_K": null, "least_lattice_thermal_conductivity_at_300_K_by_Cahill's_model_in_W/(m_K)": null, "lattice_thermal_conductivity_at_300_K_by_Slack's_formula_in_W/(m_K)": null}, "notes_on_the_results": {"notes": ["Sound, from the elastic constants by the DFT code's revPBE: there are no speeds to give.", "Elastic constants in GPa (atoms relaxed under strains of about 1%, x along a and y in the plane of a and b): C₁₁ = 0.4, C₁₂ = 0.1, C₁₃ = 0.1, C₃₃ = 0.1, C₄₄ = 0.0, C₁₄ = 0.0, C₁₅ = 0.0.", "Hill's mean would give a bulk modulus of 0.1 GPa and a shear modulus of 0.0 GPa. Those may be far off, and don't count as results, since the strain ε₆ costs too little to tell whether the crystal is mechanically stable."], "on_the_method": {"caveats": ["Its layers, chains or molecules are all but unbound in this functional, so its volume probably depends on where the relaxation stopped."]}}, "run_times": {"this_calculation": ["revPBE relaxation in a fixed cell for the elastic constants, 4 runs (6 atoms, 4×4×4 k-mesh): from 6 s to 9 s (both of those: 6 steps) on 16 vCPUs, summing to 29 s.", "revPBE relaxation in a fixed cell for the elastic constants (6 atoms, 4×4×4 k-mesh, 1 step): 5 s on 4 vCPUs (Intel Xeon).", "Together these used 8.1 vCPU-minutes."]}}